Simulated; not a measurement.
{"formula": "ScRhAgAu", "space_group": "Pmmm", "property": "electric field gradients and quadrupole couplings", "method": {"name": "r²SCAN", "program": "dft", "known_error": "These runs use's own PAW data, which differ from the ground state's."}, "notes": ["The gradients are for atoms at rest. Vzz is the tensor's principal value of largest size. A coupling is the size of eQVzz/h, for the isotope's tabulated quadrupole moment Q (Stone, IAEA, INDC(NDS)-0833, 2021).", "Spin–orbit coupling is left out, which can move the gradients at and beside Au. In our tests it moved some heavy elements' by next to nothing, and Bi's in Bi₂Se₃ by over half."], "caution": "Some of these results are doubtful; see the notes after them.", "structure": {"cell": {"a": 3.873, "b": 3.982, "c": 4.289}, "sites": [["Sc", "1a", 0, 0, 0], ["Rh", "1f", 0.5, 0.5, 0], ["Ag", "1g", 0, 0.5, 0.5], ["Au", "1d", 0.5, 0, 0.5]], "relaxed_in": "r²SCAN", "starting_structure": "a calculated one from the Alexandria database"}, "values": {"sites": {"Sc": {"Vzz_1e21_V_per_m2": -1.5, "asymmetry": 0.75, "isotope": "45Sc", "quadrupole_coupling_size_MHz": 8.0, "highest_NQR_line_MHz": 1.61}, "Rh": {"Vzz_1e21_V_per_m2": -7.95, "asymmetry": 0.27}, "Ag": {"Vzz_1e21_V_per_m2": -5.72, "asymmetry": 0.53}, "Au": {"Vzz_1e21_V_per_m2": 17.2, "asymmetry": 0.36, "Vzz_axis": "along a", "isotope": "197Au", "quadrupole_coupling_size_MHz": 228, "highest_NQR_line_MHz": 116}}}, "ground_state": {"method": "r²SCAN", "program": "dft", "energy_above_hull_meV_per_atom": 37, "magnetic_order": "none"}, "notes_on_the_results": {"notes": ["By Löwdin's projections in the DFT code, Au's d orbitals hold 9.63 electrons, and dxy + dx²−y² − (dxz + dyz)/2 − dz² is +0.01, with z along the axis of Vzz. These counts move charge from anions to cations, so they compare only between sites with like neighbours, and to about 0.03 electron. A positive imbalance makes Vzz more positive, but uneven p orbitals, which aren't counted, often outweigh it.", "The gradient at Au is less sure than the known error says. Those of linear gold(I) were 11 to 38% too small, and those of square-planar gold(III) up to 1.9 mm/s off, most of all where the measured one is near zero.", "At Sc, Rh and Ag, a coarser mesh of k-points may change the gradient by up to a quarter, or by 0.04 × 10²¹ V/m² where it is small."]}, "run_times": {"this_property": ["r²SCAN single point with electric field gradients (4 atoms, 15,120 k-points): 95 s on 4 vCPUs (Intel Xeon).", "r²SCAN single point with electric field gradients on a coarser k-mesh as a check (4 atoms, 5,850 k-points): 1.7 min on 4 vCPUs (Intel Xeon).", "r²SCAN single point (4 atoms, 3,168 k-points): 39 s on 4 vCPUs (AMD EPYC).", "Together these used 16 vCPU-minutes."]}}